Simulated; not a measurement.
{"formula": "HeSiO2", "space_group": "R-3c", "property": "effective masses", "method": {"name": "r²SCAN without spin–orbit coupling or phonons, as the bare bands' conductivity masses, averaged over each edge's carriers at 300 K", "program": "The DFT code and BoltzTraP2 26.3.1", "known_error": "In our tests against HSE06 with spin–orbit coupling, r²SCAN's mean masses were 8% off for the electrons of 12 semiconductors and 13% off for the holes of nine, which were mostly too light."}, "notes": ["A carrier's mass is the harmonic mean over directions.", "The distance to the next band is the least at one k-point, among the states within 0.1 eV of the edge.", "The remaining notes are on the crystal's structure and ground state.", "The gap in r²SCAN is typically 20 to 30% too narrow, by our tests."], "values": {"electron_mass_mₑ": 0.84, "electron_masses_by_direction_mₑ": {"in the ab plane": 0.83, "along c": 0.87}, "electron_density_of_states_mass_mₑ": 0.82, "effective_density_of_conduction_states_at_300_K_per_cm3": 1.9e+19, "conduction_bottom_at": "Γ", "distance_to_the_next_conduction_band_eV": 0.53, "hole_mass_mₑ": 1.9, "hole_masses_by_direction_mₑ": {"in the ab plane": 2.6, "along c": 1.2}, "hole_density_of_states_mass_mₑ": 7.7, "effective_density_of_valence_states_at_300_K_per_cm3": 5.4e+20, "valence_top_at": "Γ", "distance_to_the_next_valence_band_eV": 0.0}, "structure": {"cell": {"a": 5.164, "c": 25.705}, "sites": [["He", "12c", 0, 0, 0.1825], ["Si", "12c", 0, 0, 0.0624], ["O", "6b", 0, 0, 0], ["O", "18e", 0.4479, 0, 0.25]], "relaxed_in": "r²SCAN", "starting_structure": "a calculated one from the Materials Project"}, "ground_state": {"method": "r²SCAN", "program": "dft", "energy_above_hull_meV_per_atom": 19, "magnetic_order": "none"}, "notes_on_the_results": {"notes": ["Two bands meet at the valence top, to within 5 meV."]}, "run_times": {"this_property": ["r²SCAN single point with band energies (16 atoms, 49 k-points, bands at 35 k-points): 12 s on 4 vCPUs (Intel Xeon).", "r²SCAN single point with band energies, 4 runs (16 atoms, 49 k-points): from 4 s (bands at 255 k-points) to 16 s (bands at 210 k-points) on 16 vCPUs, summing to 31 s.", "BoltzTraP2, band interpolation and Boltzmann transport (16 atoms, 8 bands, 468 irreducible k-points): 6 s on 4 vCPUs (AMD EPYC).", "Together these used 9.5 vCPU-minutes."]}}